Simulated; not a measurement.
{"formula": "Mn6Ga29", "space_group": "P-1", "property": "a calculation that gave no result", "of": {"calculation": "relaxation and ground state"}, "method": {"name": "r²SCAN", "program": "dft"}, "structure": {"cell": {"a": 6.308, "b": 9.943, "c": 18.913, "alpha": 90.55, "beta": 91.04, "gamma": 90.43}, "sites": [["Mn", "2i", 0.0014, 0.3375, 0.3349], ["Mn", "2i", 0.0052, 0.6539, 0.0039], ["Mn", "2i", 0.0097, 0.3528, 0.6727], ["Mn", "2i", 0.4869, 0.1499, 0.8283], ["Mn", "2i", 0.4962, 0.8461, 0.4949], ["Mn", "2i", 0.4982, 0.159, 0.1646], ["Ga", "2i", 0.0128, 0.0742, 0.3396], ["Ga", "2i", 0.0247, 0.4951, 0.5634], ["Ga", "2i", 0.0462, 0.5055, 0.8968], ["Ga", "2i", 0.0504, 0.4898, 0.2284], ["Ga", "2i", 0.0524, 0.8939, 0.0238], ["Ga", "2i", 0.1364, 0.1404, 0.7272], ["Ga", "2i", 0.1876, 0.0032, 0.5186], ["Ga", "2i", 0.1878, 0.9927, 0.8512], ["Ga", "2i", 0.1915, 0.9955, 0.1768], ["Ga", "2i", 0.2079, 0.7858, 0.4057], ["Ga", "2i", 0.2327, 0.2393, 0.0806], ["Ga", "2i", 0.2407, 0.7493, 0.7543], ["Ga", "2i", 0.2491, 0.2593, 0.4255], ["Ga", "2i", 0.2515, 0.7561, 0.5831], ["Ga", "2i", 0.2545, 0.2436, 0.5929], ["Ga", "2i", 0.2555, 0.2467, 0.2522], ["Ga", "2i", 0.2606, 0.2565, 0.9148], ["Ga", "2i", 0.2636, 0.7462, 0.2522], ["Ga", "2i", 0.2647, 0.7444, 0.9212], ["Ga", "2i", 0.2779, 0.7133, 0.0985], ["Ga", "2i", 0.3083, 0.5009, 0.3478], ["Ga", "2i", 0.3152, 0.5158, 0.672], ["Ga", "2i", 0.3167, 0.4914, 0.0193], ["Ga", "2i", 0.3299, 0.3607, 0.7811], ["Ga", "2i", 0.4367, 0.0126, 0.396], ["Ga", "2i", 0.4444, 0.6067, 0.4784], ["Ga", "2i", 0.4539, 0.9928, 0.0622], ["Ga", "2i", 0.4697, 0.9868, 0.7277], ["Ga", "2i", 0.4749, 0.4255, 0.1631]], "relaxed_in": null, "starting_structure": "a calculated one from the Materials Project"}, "notes_on_the_results": {"notes": ["It was stopped before it finished."]}, "run_times": {"relaxation_and_ground_state": ["The learned potential PET-OMat, first guess at the structure, which DFT may not use (70 atoms): 17 s on 4 vCPUs (AMD EPYC).", "r²SCAN single point, with its SCF unconverged, 14 runs (70 atoms, spin-polarised): from 9.4 min (8 k-points) to 2.4 h (48 k-points, light settings) on 16 vCPUs (AMD EPYC), summing to 23 h.", "r²SCAN single point, with its SCF unconverged, 4 runs (140 atoms, 24 k-points, spin-polarised, light settings): 85 min to 1.8 h each on 32 vCPUs (AMD EPYC), summing to 6.5 h.", "r²SCAN single point, 5 runs (spin-polarised): from 23 min (70 atoms, 8 k-points) to 50 min (140 atoms, 24 k-points, light settings) on 32 vCPUs (AMD EPYC), summing to 3.1 h.", "r²SCAN single point, 8 runs (70 atoms, 48 k-points, spin-polarised, light settings): 42 min to 3.8 h each on 16 vCPUs (AMD EPYC), summing to 13 h.", "r²SCAN relaxation (70 atoms, 32 k-points, spin-polarised, 8 steps): 7.0 min on 16 vCPUs (AMD EPYC).", "r²SCAN single point, 37 runs: from 85 s (70 atoms, 48 k-points, light settings) to 9.2 min (70 atoms, 48 k-points, spin-polarised, light settings) on 16 vCPUs (AMD EPYC), summing to 3.0 h.", "r²SCAN single point, out of memory, 13 runs (spin-polarised, light settings): from 2 s (70 atoms, 48 k-points) to 5 s (140 atoms, 24 k-points) on 32 vCPUs (AMD EPYC), summing to 43 s.", "Together these used 937 vCPU-hours."]}}